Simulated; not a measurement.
{"material": "amorphous Zr₀.₇P₀.₃O₁.₈₄N₀.₂ on 4H-SiC", "family": "amorphous insulators on GaN and silicon carbide", "design": {"channel": "4H-SiC", "host": "Zr", "guest": "P", "share": 0.3, "nitrogen": 0.1}, "what": "one periodic stack of amorphous Zr₀.₇P₀.₃O₁.₈₄N₀.₂ and 4H-SiC(0001), with two interfaces", "formula": "Zr23C120H24N8O71P10Si120", "method": "Quenched from the melt with the learned potential PET-MAD, and partly relaxed in r²SCAN with the channel's inner planes held. The barriers use this stack's line-up, HSE06 edges for the channel, and dielectric-dependent PBE0 edges for the vibrating glass. The channel is two mirrored halves, whose backs are capped with hydrogen and face each other across a gap.", "check_against_measurements": {"summary": "Barriers for holes were compared with 18 photoemission values from three groups, mostly of simple oxides on GaN. A change of insulator within one group's values was 0.63 eV off, against 1.03 eV for predicting no change, but among the metal oxides alone it was hardly better than predicting no change. Barriers for electrons failed the same check (1.6 eV off, no better than no change), and oxynitrides, the interface's own dipole and the other properties are unchecked.", "properties": {"barrier for holes": {"bar": "missed, with an error in a change of 0.63 eV, where 0.5 was allowed and predicting no change gives 1.03", "least_change_taken_as_resolved": "0.65 eV"}}, "failed": {"barrier for electrons": "an error in a change of 1.63 eV, against a bar of 0.50 and 1.60 for predicting no change"}}, "known_limit": "Against 12 measured cases on GaN and SiC, ten of this method's conduction edges were within about 0.8 eV, as often high as low. MgO's was about 3 eV too low, and that of an oxide of Al and Ti 1.5 eV too high. So a change in the barrier for electrons between insulators was no better than predicting none.", "caveats": ["By our own rule, a cell is partly crystallised if its cations' strongest Bragg peak is over half a perfect crystal's. Glassy ones have 0.15 to 0.4 of it, and some lie between.", "The hybrid's gaps of these glasses can miss those of real films by about 2 eV either way. Silica's is 9.9 eV against a measured 8.9 (Afanas'ev and Stesmans, 2000), and MgO's barriers on GaN are 2.3 eV for holes and 0.1 for electrons, against a measured 1.2 and 2.8 (Supardan and colleagues, 2019)."], "quench_ps": 13.8, "partly_crystallised": false, "strongest_bragg_peak_of_the_cations": 0.333, "barriers_ev": {"electrons": 0.987, "holes": 1.843}, "r2scan_gap_at_one_k_point_ev": 2.009, "largest_force_left_ev_angstrom": 0.087, "structure_from_learned_potential": {"lattice_angstrom": [[9.228, 5.328, 0.0], [-9.228, 5.328, 0.0], [0.0, 0.0, 45.584]], "sites_fractional": [["Si", 0.9977, 0.5008, 0.6006], ["Si", 0.1652, 0.8305, 0.5995], ["Si", 0.001, 0.9976, 0.6017], ["Si", 0.1633, 0.3354, 0.6027], ["Si", 0.3281, 0.6648, 0.6018], ["Si", 0.3344, 0.1729, 0.6022], ["Si", 0.5009, 0.5007, 0.6012], ["Si", 0.6667, 0.8335, 0.6027], ["Si", 0.5009, 0.0028, 0.5938], ["Si", 0.6635, 0.3369, 0.6017], ["Si", 0.8302, 0.6668, 0.6004], ["Si", 0.8323, 0.1658, 0.6033], ["C", 0.1658, 0.6658, 0.5862], ["C", 0.3328, 0.0031, 0.5879], ["C", 0.1658, 0.1686, 0.5885], ["C", 0.332, 0.5003, 0.5882], ["C", 0.4986, 0.8332, 0.5885], ["C", 0.498, 0.3339, 0.5867], ["C", 0.6653, 0.6685, 0.5869], ["C", 0.8331, 0.9989, 0.5885], ["C", 0.6673, 0.17, 0.5875], ["C", 0.8312, 0.5005, 0.5874], ["C", 0.9989, 0.832, 0.5866], ["C", 0.9978, 0.3331, 0.5878], ["Si", 0.1661, 0.6657, 0.5456], ["Si", 0.333, 0.0011, 0.5453], ["Si", 0.1665, 0.1677, 0.5466], ["Si", 0.3325, 0.4994, 0.5465], ["Si", 0.4999, 0.8325, 0.5457], ["Si", 0.4994, 0.3337, 0.5459], ["Si", 0.6668, 0.6672, 0.546], ["Si", 0.8338, 0.9997, 0.5468], ["Si", 0.6676, 0.168, 0.5455], ["Si", 0.8328, 0.5002, 0.5461], ["Si", 0.999, 0.8327, 0.5457], ["Si", 0.9999, 0.333, 0.5465], ["C", 0.1667, 0.5, 0.5323], ["C", 0.3333, 0.8333, 0.5323], ["C", 0.1667, 1.0, 0.5323], ["C", 0.3333, 0.3333, 0.5323], ["C", 0.5, 0.6667, 0.5323], ["C", 0.5, 0.1667, 0.5323], ["C", 0.6667, 0.5, 0.5323], ["C", 0.8333, 0.8333, 0.5323], ["C", 0.6667, 1.0, 0.5323], ["C", 0.8333, 0.3333, 0.5323], ["C", 0.0, 0.6667, 0.5323], ["C", 0.0, 0.1667, 0.5323], ["Si", 0.1667, 0.5, 0.4907], ["Si", 0.3333, 0.8333, 0.4907], ["Si", 0.1667, 1.0, 0.4907], ["Si", 0.3333, 0.3333, 0.4907], ["Si", 0.5, 0.6667, 0.4907], ["Si", 0.5, 0.1667, 0.4907], ["Si", 0.6667, 0.5, 0.4907], ["Si", 0.8333, 0.8333, 0.4907], ["Si", 0.6667, 1.0, 0.4907], ["Si", 0.8333, 0.3333, 0.4907], ["Si", 0.0, 0.6667, 0.4907], ["Si", 0.0, 0.1667, 0.4907], ["C", 0.1667, 0.6667, 0.4769], ["C", 0.3333, 0.0, 0.4769], ["C", 0.1667, 0.1667, 0.4769], ["C", 0.3333, 0.5, 0.4769], ["C", 0.5, 0.8333, 0.4769], ["C", 0.5, 0.3333, 0.4769], ["C", 0.6667, 0.6667, 0.4769], ["C", 0.8333, 0.0, 0.4769], ["C", 0.6667, 0.1667, 0.4769], ["C", 0.8333, 0.5, 0.4769], ["C", 0.0, 0.8333, 0.4769], ["C", 0.0, 0.3333, 0.4769], ["Si", 0.1667, 0.6667, 0.4355], ["Si", 0.3333, 0.0, 0.4355], ["Si", 0.1667, 0.1667, 0.4355], ["Si", 0.3333, 0.5, 0.4355], ["Si", 0.5, 0.8333, 0.4355], ["Si", 0.5, 0.3333, 0.4355], ["Si", 0.6667, 0.6667, 0.4355], ["Si", 0.8333, 0.0, 0.4355], ["Si", 0.6667, 0.1667, 0.4355], ["Si", 0.8333, 0.5, 0.4355], ["Si", 0.0, 0.8333, 0.4355], ["Si", 0.0, 0.3333, 0.4355], ["C", 1.0, 0.5, 0.4218], ["C", 0.1667, 0.8333, 0.4218], ["C", 0.0, 0.0, 0.4218], ["C", 0.1667, 0.3333, 0.4218], ["C", 0.3333, 0.6667, 0.4218], ["C", 0.3333, 0.1667, 0.4218], ["C", 0.5, 0.5, 0.4218], ["C", 0.6667, 0.8333, 0.4218], ["C", 0.5, 1.0, 0.4218], ["C", 0.6667, 0.3333, 0.4218], ["C", 0.8333, 0.6667, 0.4218], ["C", 0.8333, 0.1667, 0.4218], ["Si", 1.0, 0.5, 0.3802], ["Si", 0.1667, 0.8333, 0.3802], ["Si", 0.0, 0.0, 0.3802], ["Si", 0.1667, 0.3333, 0.3802], ["Si", 0.3333, 0.6667, 0.3802], ["Si", 0.3333, 0.1667, 0.3802], ["Si", 0.5, 0.5, 0.3802], ["Si", 0.6667, 0.8333, 0.3802], ["Si", 0.5, 1.0, 0.3802], ["Si", 0.6667, 0.3333, 0.3802], ["Si", 0.8333, 0.6667, 0.3802], ["Si", 0.8333, 0.1667, 0.3802], ["C", 0.1667, 0.6667, 0.3664], ["C", 0.3333, 0.0, 0.3664], ["C", 0.1667, 0.1667, 0.3664], ["C", 0.3333, 0.5, 0.3664], ["C", 0.5, 0.8333, 0.3664], ["C", 0.5, 0.3333, 0.3664], ["C", 0.6667, 0.6667, 0.3664], ["C", 0.8333, 0.0, 0.3664], ["C", 0.6667, 0.1667, 0.3664], ["C", 0.8333, 0.5, 0.3664], ["C", 0.0, 0.8333, 0.3664], ["C", 0.0, 0.3333, 0.3664], ["H", 0.1667, 0.6667, 0.3429], ["H", 0.3333, 0.0, 0.3429], ["H", 0.1667, 0.1667, 0.3429], ["H", 0.3333, 0.5, 0.3429], ["H", 0.5, 0.8333, 0.3429], ["H", 0.5, 0.3333, 0.3429], ["H", 0.6667, 0.6667, 0.3429], ["H", 0.8333, 0.0, 0.3429], ["H", 0.6667, 0.1667, 0.3429], ["H", 0.8333, 0.5, 0.3429], ["H", 0.0, 0.8333, 0.3429], ["H", 0.0, 0.3333, 0.3429], ["Si", 0.0076, 0.5061, 0.9985], ["Si", 0.1703, 0.8399, 0.0018], ["Si", 0.0044, 0.0086, 0.9989], ["Si", 0.1722, 0.3369, 0.0038], ["Si", 0.3331, 0.6661, 0.0], ["Si", 0.3338, 0.1683, 0.0025], ["Si", 0.5026, 0.5026, 0.9994], ["Si", 0.6681, 0.8314, 0.0001], ["Si", 0.501, 0.0056, 0.0004], ["Si", 0.6689, 0.3358, 0.9989], ["Si", 0.8323, 0.6694, 0.9972], ["Si", 0.8332, 0.168, 0.9994], ["C", 0.1692, 0.6709, 0.0136], ["C", 0.3353, 0.003, 0.0157], ["C", 0.1681, 0.1672, 0.0154], ["C", 0.3385, 0.5056, 0.015], ["C", 0.5004, 0.8352, 0.0123], ["C", 0.5018, 0.3352, 0.0133], ["C", 0.6686, 0.6669, 0.0141], ["C", 0.8352, 0.0018, 0.0134], ["C", 0.6683, 0.1696, 0.014], ["C", 0.838, 0.5041, 0.0115], ["C", 0.0003, 0.8371, 0.012], ["C", 0.0014, 0.3371, 0.0132], ["Si", 0.1668, 0.667, 0.0553], ["Si", 0.3339, 0.0006, 0.0562], ["Si", 0.1664, 0.1659, 0.0561], ["Si", 0.3352, 0.5018, 0.0558], ["Si", 0.5001, 0.8335, 0.0548], ["Si", 0.5007, 0.3339, 0.0551], ["Si", 0.6672, 0.6666, 0.055], ["Si", 0.8338, 0.0002, 0.0549], ["Si", 0.6669, 0.1672, 0.0551], ["Si", 0.8343, 0.5008, 0.0542], ["Si", 0.9992, 0.8339, 0.0545], ["Si", 0.9993, 0.3341, 0.0551], ["C", 0.1667, 0.5, 0.0689], ["C", 0.3333, 0.8333, 0.0689], ["C", 0.1667, 1.0, 0.0689], ["C", 0.3333, 0.3333, 0.0689], ["C", 0.5, 0.6667, 0.0689], ["C", 0.5, 0.1667, 0.0689], ["C", 0.6667, 0.5, 0.0689], ["C", 0.8333, 0.8333, 0.0689], ["C", 0.6667, 1.0, 0.0689], ["C", 0.8333, 0.3333, 0.0689], ["C", 0.0, 0.6667, 0.0689], ["C", 0.0, 0.1667, 0.0689], ["Si", 0.1667, 0.5, 0.1105], ["Si", 0.3333, 0.8333, 0.1105], ["Si", 0.1667, 1.0, 0.1105], ["Si", 0.3333, 0.3333, 0.1105], ["Si", 0.5, 0.6667, 0.1105], ["Si", 0.5, 0.1667, 0.1105], ["Si", 0.6667, 0.5, 0.1105], ["Si", 0.8333, 0.8333, 0.1105], ["Si", 0.6667, 1.0, 0.1105], ["Si", 0.8333, 0.3333, 0.1105], ["Si", 0.0, 0.6667, 0.1105], ["Si", 0.0, 0.1667, 0.1105], ["C", 0.1667, 0.6667, 0.1243], ["C", 0.3333, 0.0, 0.1243], ["C", 0.1667, 0.1667, 0.1243], ["C", 0.3333, 0.5, 0.1243], ["C", 0.5, 0.8333, 0.1243], ["C", 0.5, 0.3333, 0.1243], ["C", 0.6667, 0.6667, 0.1243], ["C", 0.8333, 0.0, 0.1243], ["C", 0.6667, 0.1667, 0.1243], ["C", 0.8333, 0.5, 0.1243], ["C", 0.0, 0.8333, 0.1243], ["C", 0.0, 0.3333, 0.1243], ["Si", 0.1667, 0.6667, 0.1657], ["Si", 0.3333, 0.0, 0.1657], ["Si", 0.1667, 0.1667, 0.1657], ["Si", 0.3333, 0.5, 0.1657], ["Si", 0.5, 0.8333, 0.1657], ["Si", 0.5, 0.3333, 0.1657], ["Si", 0.6667, 0.6667, 0.1657], ["Si", 0.8333, 0.0, 0.1657], ["Si", 0.6667, 0.1667, 0.1657], ["Si", 0.8333, 0.5, 0.1657], ["Si", 0.0, 0.8333, 0.1657], ["Si", 0.0, 0.3333, 0.1657], ["C", 1.0, 0.5, 0.1794], ["C", 0.1667, 0.8333, 0.1794], ["C", 0.0, 0.0, 0.1794], ["C", 0.1667, 0.3333, 0.1794], ["C", 0.3333, 0.6667, 0.1794], ["C", 0.3333, 0.1667, 0.1794], ["C", 0.5, 0.5, 0.1794], ["C", 0.6667, 0.8333, 0.1794], ["C", 0.5, 1.0, 0.1794], ["C", 0.6667, 0.3333, 0.1794], ["C", 0.8333, 0.6667, 0.1794], ["C", 0.8333, 0.1667, 0.1794], ["Si", 1.0, 0.5, 0.2209], ["Si", 0.1667, 0.8333, 0.2209], ["Si", 0.0, 0.0, 0.2209], ["Si", 0.1667, 0.3333, 0.2209], ["Si", 0.3333, 0.6667, 0.2209], ["Si", 0.3333, 0.1667, 0.2209], ["Si", 0.5, 0.5, 0.2209], ["Si", 0.6667, 0.8333, 0.2209], ["Si", 0.5, 1.0, 0.2209], ["Si", 0.6667, 0.3333, 0.2209], ["Si", 0.8333, 0.6667, 0.2209], ["Si", 0.8333, 0.1667, 0.2209], ["C", 0.1667, 0.6667, 0.2348], ["C", 0.3333, 0.0, 0.2348], ["C", 0.1667, 0.1667, 0.2348], ["C", 0.3333, 0.5, 0.2348], ["C", 0.5, 0.8333, 0.2348], ["C", 0.5, 0.3333, 0.2348], ["C", 0.6667, 0.6667, 0.2348], ["C", 0.8333, 0.0, 0.2348], ["C", 0.6667, 0.1667, 0.2348], ["C", 0.8333, 0.5, 0.2348], ["C", 0.0, 0.8333, 0.2348], ["C", 0.0, 0.3333, 0.2348], ["H", 0.1667, 0.6667, 0.2583], ["H", 0.3333, 0.0, 0.2583], ["H", 0.1667, 0.1667, 0.2583], ["H", 0.3333, 0.5, 0.2583], ["H", 0.5, 0.8333, 0.2583], ["H", 0.5, 0.3333, 0.2583], ["H", 0.6667, 0.6667, 0.2583], ["H", 0.8333, 0.0, 0.2583], ["H", 0.6667, 0.1667, 0.2583], ["H", 0.8333, 0.5, 0.2583], ["H", 0.0, 0.8333, 0.2583], ["H", 0.0, 0.3333, 0.2583], ["Zr", 0.5116, 0.2944, 0.6713], ["O", 0.8279, 0.6751, 0.6369], ["O", 0.7058, 0.2112, 0.8333], ["O", 0.3365, 0.1814, 0.6382], ["O", 0.032, 0.3574, 0.8702], ["P", 0.1372, 0.7476, 0.7238], ["Zr", 0.5049, 0.0771, 0.8456], ["O", 0.1964, 0.869, 0.9654], ["O", 0.1304, 0.2152, 0.8459], ["O", 0.4773, 0.966, 0.8092], ["N", 0.9776, 0.1443, 0.9064], ["O", 0.6048, 0.5587, 0.8395], ["Zr", 0.547, 0.8089, 0.8937], ["O", 0.0585, 0.9584, 0.8183], ["O", 0.5206, 0.6879, 0.716], ["O", 0.5857, 0.7843, 0.851], ["Zr", 0.9688, 0.9546, 0.721], ["N", 0.5423, 0.4899, 0.6936], ["O", 0.3176, 0.0125, 0.9202], ["O", 0.3891, 0.6823, 0.7771], ["O", 0.1308, 0.0972, 0.7451], ["O", 0.6135, 0.1939, 0.6859], ["O", 0.6511, 0.34, 0.6365], ["O", 0.2096, 0.7033, 0.9198], ["O", 0.4799, 0.6166, 0.9085], ["Zr", 0.6589, 0.6685, 0.6649], ["O", 0.0202, 0.7838, 0.7311], ["O", 0.6659, 0.7572, 0.802], ["O", 0.3312, 0.2977, 0.9073], ["O", 0.288, 0.8669, 0.7331], ["O", 0.968, 0.1093, 0.6928], ["P", 0.3322, 0.009, 0.9529], ["Zr", 0.2324, 0.4657, 0.7755], ["Zr", 0.1521, 0.1661, 0.6679], ["O", 0.2964, 0.4997, 0.6906], ["Zr", 0.4651, 0.4031, 0.875], ["O", 0.1094, 0.6063, 0.7396], ["Zr", 0.6524, 0.6136, 0.9315], ["O", 0.8669, 0.4972, 0.8303], ["O", 0.6798, 0.5828, 0.7588], ["P", 0.1938, 0.9493, 0.8118], ["N", 0.8176, 0.161, 0.6395], ["P", 0.6872, 0.4471, 0.7514], ["O", 0.7871, 0.1681, 0.7323], ["O", 0.1937, 0.3377, 0.9694], ["P", 0.9065, 0.2093, 0.8849], ["O", 0.8204, 0.6695, 0.9617], ["O", 0.3058, 0.0747, 0.7922], ["P", 0.6634, 0.7207, 0.834], ["P", 0.7461, 0.0485, 0.7565], ["P", 0.1533, 0.3683, 0.8477], ["N", 0.481, 0.0214, 0.9628], ["Zr", 0.8641, 0.3373, 0.8081], ["O", 0.8072, 0.2602, 0.8978], ["Zr", 0.0178, 0.8043, 0.6638], ["O", 0.7712, 0.4653, 0.7227], ["O", 0.469, 0.2389, 0.8567], ["N", 0.7945, 0.9307, 0.7482], ["O", 0.0183, 0.6866, 0.878], ["O", 0.0423, 0.5294, 0.9616], ["P", 0.1814, 0.5813, 0.941], ["O", 0.3201, 0.2347, 0.693], ["Zr", 0.8224, 0.5876, 0.8627], ["O", 0.8423, 0.0934, 0.8603], ["Zr", 0.1689, 0.2532, 0.9314], ["O", 0.1661, 0.8287, 0.6347], ["Zr", 0.9203, 0.4029, 0.734], ["O", 0.3127, 0.6485, 0.9634], ["O", 0.5166, 0.5035, 0.6365], ["O", 0.6503, 0.99, 0.9181], ["O", 0.0171, 0.372, 0.7684], ["O", 0.9689, 0.3818, 0.6922], ["Zr", 0.3709, 0.8621, 0.7757], ["O", 0.0079, 0.5115, 0.6362], ["N", 0.8193, 0.1572, 0.962], ["O", 0.3177, 0.142, 0.9654], ["O", 0.0126, 0.0335, 0.9625], ["N", 0.3545, 0.4427, 0.7415], ["O", 0.7506, 0.8172, 0.9076], ["O", 0.171, 0.8113, 0.7959], ["O", 0.6709, 0.3307, 0.9632], ["O", 0.0193, 0.9883, 0.6373], ["Zr", 0.7946, 0.1757, 0.68], ["O", 0.1253, 0.7054, 0.69], ["Zr", 0.2064, 0.8556, 0.8871], ["O", 0.5091, 0.5024, 0.964], ["O", 0.8209, 0.786, 0.8473], ["Zr", 0.319, 0.235, 0.76], ["O", 0.4287, 0.9094, 0.877], ["O", 0.1587, 0.3403, 0.6394], ["O", 0.3064, 0.4708, 0.857], ["O", 0.8391, 0.7831, 0.6889], ["O", 0.6716, 0.821, 0.9645], ["P", 0.4245, 0.5163, 0.7102], ["Zr", 0.6051, 0.7356, 0.7582], ["O", 0.5384, 0.3105, 0.7515], ["O", 0.7862, 0.4129, 0.7724], ["O", 0.7918, 0.1242, 0.7858], ["Zr", 0.8244, 0.9799, 0.9379], ["O", 0.2614, 0.9526, 0.8426], ["O", 0.6518, 0.8165, 0.6383], ["O", 0.121, 0.9757, 0.6876], ["O", 0.2765, 0.3275, 0.7929], ["N", 0.6678, 0.4988, 0.8958], ["O", 0.1651, 0.4516, 0.9241], ["Zr", 0.9896, 0.0065, 0.8583], ["O", 0.1049, 0.4169, 0.82], ["Zr", 0.1554, 0.5276, 0.6649], ["Zr", 0.6823, 0.1821, 0.9376], ["O", 0.5762, 0.9415, 0.7553], ["O", 0.0951, 0.9656, 0.8863], ["O", 0.314, 0.6567, 0.6373]]}, "structure_after_r2scan": {"lattice_angstrom": [[9.228, 5.328, 0.0], [-9.228, 5.328, 0.0], [0.0, 0.0, 45.584]], "sites_fractional": [["Si", 0.9978, 0.4997, 0.6008], ["Si", 0.166, 0.8296, 0.5995], ["Si", 0.0008, 0.9954, 0.6018], ["Si", 0.1633, 0.3326, 0.6023], ["Si", 0.3274, 0.6624, 0.6018], ["Si", 0.3344, 0.1708, 0.6021], ["Si", 0.5002, 0.4998, 0.6008], ["Si", 0.6666, 0.8316, 0.603], ["Si", 0.5004, 0.0008, 0.5942], ["Si", 0.6627, 0.3348, 0.6019], ["Si", 0.8299, 0.6646, 0.6], ["Si", 0.8332, 0.1647, 0.6029], ["C", 0.1657, 0.6647, 0.5863], ["C", 0.333, 0.0018, 0.5877], ["C", 0.1655, 0.1663, 0.5885], ["C", 0.3315, 0.4984, 0.588], ["C", 0.4982, 0.8313, 0.5888], ["C", 0.4979, 0.3327, 0.5868], ["C", 0.6655, 0.6674, 0.5868], ["C", 0.8331, 0.9973, 0.5886], ["C", 0.6669, 0.1681, 0.5877], ["C", 0.8309, 0.4984, 0.5875], ["C", 0.999, 0.8305, 0.5867], ["C", 0.9984, 0.3326, 0.5878], ["Si", 0.166, 0.6654, 0.5457], ["Si", 0.3332, 0.0009, 0.5453], ["Si", 0.1665, 0.1674, 0.5466], ["Si", 0.3322, 0.499, 0.5465], ["Si", 0.4998, 0.8323, 0.5458], ["Si", 0.4993, 0.3334, 0.546], ["Si", 0.667, 0.6672, 0.546], ["Si", 0.8337, 0.9992, 0.5468], ["Si", 0.6672, 0.1676, 0.5456], ["Si", 0.8327, 0.4997, 0.5462], ["Si", 0.999, 0.8323, 0.5458], ["Si", 0.0001, 0.333, 0.5465], ["C", 0.1667, 0.5, 0.5323], ["C", 0.3333, 0.8333, 0.5323], ["C", 0.1667, 1.0, 0.5323], ["C", 0.3333, 0.3333, 0.5323], ["C", 0.5, 0.6667, 0.5323], ["C", 0.5, 0.1667, 0.5323], ["C", 0.6667, 0.5, 0.5323], ["C", 0.8333, 0.8333, 0.5323], ["C", 0.6667, 1.0, 0.5323], ["C", 0.8333, 0.3333, 0.5323], ["C", 0.0, 0.6667, 0.5323], ["C", 0.0, 0.1667, 0.5323], ["Si", 0.1667, 0.5, 0.4907], ["Si", 0.3333, 0.8333, 0.4907], ["Si", 0.1667, 1.0, 0.4907], ["Si", 0.3333, 0.3333, 0.4907], ["Si", 0.5, 0.6667, 0.4907], ["Si", 0.5, 0.1667, 0.4907], ["Si", 0.6667, 0.5, 0.4907], ["Si", 0.8333, 0.8333, 0.4907], ["Si", 0.6667, 1.0, 0.4907], ["Si", 0.8333, 0.3333, 0.4907], ["Si", 0.0, 0.6667, 0.4907], ["Si", 0.0, 0.1667, 0.4907], ["C", 0.1667, 0.6667, 0.4769], ["C", 0.3333, 0.0, 0.4769], ["C", 0.1667, 0.1667, 0.4769], ["C", 0.3333, 0.5, 0.4769], ["C", 0.5, 0.8333, 0.4769], ["C", 0.5, 0.3333, 0.4769], ["C", 0.6667, 0.6667, 0.4769], ["C", 0.8333, 0.0, 0.4769], ["C", 0.6667, 0.1667, 0.4769], ["C", 0.8333, 0.5, 0.4769], ["C", 0.0, 0.8333, 0.4769], ["C", 0.0, 0.3333, 0.4769], ["Si", 0.1667, 0.6667, 0.4355], ["Si", 0.3333, 0.0, 0.4355], ["Si", 0.1667, 0.1667, 0.4355], ["Si", 0.3333, 0.5, 0.4355], ["Si", 0.5, 0.8333, 0.4355], ["Si", 0.5, 0.3333, 0.4355], ["Si", 0.6667, 0.6667, 0.4355], ["Si", 0.8333, 0.0, 0.4355], ["Si", 0.6667, 0.1667, 0.4355], ["Si", 0.8333, 0.5, 0.4355], ["Si", 0.0, 0.8333, 0.4355], ["Si", 0.0, 0.3333, 0.4355], ["C", 1.0, 0.5, 0.4218], ["C", 0.1667, 0.8333, 0.4218], ["C", 0.0, 0.0, 0.4218], ["C", 0.1667, 0.3333, 0.4218], ["C", 0.3333, 0.6667, 0.4218], ["C", 0.3333, 0.1667, 0.4218], ["C", 0.5, 0.5, 0.4218], ["C", 0.6667, 0.8333, 0.4218], ["C", 0.5, 1.0, 0.4218], ["C", 0.6667, 0.3333, 0.4218], ["C", 0.8333, 0.6667, 0.4218], ["C", 0.8333, 0.1667, 0.4218], ["Si", 1.0, 0.5, 0.3802], ["Si", 0.1667, 0.8333, 0.3802], ["Si", 0.0, 0.0, 0.3802], ["Si", 0.1667, 0.3333, 0.3802], ["Si", 0.3333, 0.6667, 0.3802], ["Si", 0.3333, 0.1667, 0.3802], ["Si", 0.5, 0.5, 0.3802], ["Si", 0.6667, 0.8333, 0.3802], ["Si", 0.5, 1.0, 0.3802], ["Si", 0.6667, 0.3333, 0.3802], ["Si", 0.8333, 0.6667, 0.3802], ["Si", 0.8333, 0.1667, 0.3802], ["C", 0.1667, 0.6667, 0.3664], ["C", 0.3333, 0.0, 0.3664], ["C", 0.1667, 0.1667, 0.3664], ["C", 0.3333, 0.5, 0.3664], ["C", 0.5, 0.8333, 0.3664], ["C", 0.5, 0.3333, 0.3664], ["C", 0.6667, 0.6667, 0.3664], ["C", 0.8333, 0.0, 0.3664], ["C", 0.6667, 0.1667, 0.3664], ["C", 0.8333, 0.5, 0.3664], ["C", 0.0, 0.8333, 0.3664], ["C", 0.0, 0.3333, 0.3664], ["H", 0.1667, 0.6667, 0.3429], ["H", 0.3333, 0.0, 0.3429], ["H", 0.1667, 0.1667, 0.3429], ["H", 0.3333, 0.5, 0.3429], ["H", 0.5, 0.8333, 0.3429], ["H", 0.5, 0.3333, 0.3429], ["H", 0.6667, 0.6667, 0.3429], ["H", 0.8333, 0.0, 0.3429], ["H", 0.6667, 0.1667, 0.3429], ["H", 0.8333, 0.5, 0.3429], ["H", 0.0, 0.8333, 0.3429], ["H", 0.0, 0.3333, 0.3429], ["Si", 0.0053, 0.5054, 0.9994], ["Si", 0.1698, 0.84, 0.0024], ["Si", 0.0011, 0.0012, 0.0003], ["Si", 0.1687, 0.3318, 0.0006], ["Si", 0.3314, 0.6656, 0.0001], ["Si", 0.3335, 0.1669, 0.0024], ["Si", 0.5024, 0.501, 0.9991], ["Si", 0.6686, 0.8299, 0.9998], ["Si", 0.4995, 0.003, 0.0006], ["Si", 0.6682, 0.3334, 0.9989], ["Si", 0.832, 0.6666, 0.9981], ["Si", 0.8328, 0.1658, 0.9995], ["C", 0.1685, 0.6703, 0.0139], ["C", 0.3351, 0.0022, 0.0162], ["C", 0.1672, 0.1665, 0.0146], ["C", 0.3346, 0.5011, 0.0132], ["C", 0.5002, 0.833, 0.0121], ["C", 0.5016, 0.3342, 0.0133], ["C", 0.6675, 0.6652, 0.0141], ["C", 0.8336, 0.9998, 0.014], ["C", 0.6676, 0.1676, 0.014], ["C", 0.8363, 0.5014, 0.0121], ["C", 0.9992, 0.8328, 0.0133], ["C", 0.0019, 0.3359, 0.0125], ["Si", 0.1667, 0.667, 0.0554], ["Si", 0.3339, 0.0006, 0.0564], ["Si", 0.1664, 0.1664, 0.0556], ["Si", 0.334, 0.5004, 0.0549], ["Si", 0.5001, 0.8331, 0.0547], ["Si", 0.5006, 0.3336, 0.055], ["Si", 0.667, 0.6663, 0.055], ["Si", 0.8331, 0.9997, 0.0551], ["Si", 0.6667, 0.1668, 0.0551], ["Si", 0.8338, 0.5001, 0.0544], ["Si", 0.999, 0.8328, 0.055], ["Si", 0.9998, 0.3337, 0.0547], ["C", 0.1667, 0.5, 0.0689], ["C", 0.3333, 0.8333, 0.0689], ["C", 0.1667, 1.0, 0.0689], ["C", 0.3333, 0.3333, 0.0689], ["C", 0.5, 0.6667, 0.0689], ["C", 0.5, 0.1667, 0.0689], ["C", 0.6667, 0.5, 0.0689], ["C", 0.8333, 0.8333, 0.0689], ["C", 0.6667, 1.0, 0.0689], ["C", 0.8333, 0.3333, 0.0689], ["C", 0.0, 0.6667, 0.0689], ["C", 0.0, 0.1667, 0.0689], ["Si", 0.1667, 0.5, 0.1105], ["Si", 0.3333, 0.8333, 0.1105], ["Si", 0.1667, 1.0, 0.1105], ["Si", 0.3333, 0.3333, 0.1105], ["Si", 0.5, 0.6667, 0.1105], ["Si", 0.5, 0.1667, 0.1105], ["Si", 0.6667, 0.5, 0.1105], ["Si", 0.8333, 0.8333, 0.1105], ["Si", 0.6667, 1.0, 0.1105], ["Si", 0.8333, 0.3333, 0.1105], ["Si", 0.0, 0.6667, 0.1105], ["Si", 0.0, 0.1667, 0.1105], ["C", 0.1667, 0.6667, 0.1243], ["C", 0.3333, 0.0, 0.1243], ["C", 0.1667, 0.1667, 0.1243], ["C", 0.3333, 0.5, 0.1243], ["C", 0.5, 0.8333, 0.1243], ["C", 0.5, 0.3333, 0.1243], ["C", 0.6667, 0.6667, 0.1243], ["C", 0.8333, 0.0, 0.1243], ["C", 0.6667, 0.1667, 0.1243], ["C", 0.8333, 0.5, 0.1243], ["C", 0.0, 0.8333, 0.1243], ["C", 0.0, 0.3333, 0.1243], ["Si", 0.1667, 0.6667, 0.1657], ["Si", 0.3333, 0.0, 0.1657], ["Si", 0.1667, 0.1667, 0.1657], ["Si", 0.3333, 0.5, 0.1657], ["Si", 0.5, 0.8333, 0.1657], ["Si", 0.5, 0.3333, 0.1657], ["Si", 0.6667, 0.6667, 0.1657], ["Si", 0.8333, 0.0, 0.1657], ["Si", 0.6667, 0.1667, 0.1657], ["Si", 0.8333, 0.5, 0.1657], ["Si", 0.0, 0.8333, 0.1657], ["Si", 0.0, 0.3333, 0.1657], ["C", 1.0, 0.5, 0.1794], ["C", 0.1667, 0.8333, 0.1794], ["C", 0.0, 0.0, 0.1794], ["C", 0.1667, 0.3333, 0.1794], ["C", 0.3333, 0.6667, 0.1794], ["C", 0.3333, 0.1667, 0.1794], ["C", 0.5, 0.5, 0.1794], ["C", 0.6667, 0.8333, 0.1794], ["C", 0.5, 1.0, 0.1794], ["C", 0.6667, 0.3333, 0.1794], ["C", 0.8333, 0.6667, 0.1794], ["C", 0.8333, 0.1667, 0.1794], ["Si", 1.0, 0.5, 0.2209], ["Si", 0.1667, 0.8333, 0.2209], ["Si", 0.0, 0.0, 0.2209], ["Si", 0.1667, 0.3333, 0.2209], ["Si", 0.3333, 0.6667, 0.2209], ["Si", 0.3333, 0.1667, 0.2209], ["Si", 0.5, 0.5, 0.2209], ["Si", 0.6667, 0.8333, 0.2209], ["Si", 0.5, 1.0, 0.2209], ["Si", 0.6667, 0.3333, 0.2209], ["Si", 0.8333, 0.6667, 0.2209], ["Si", 0.8333, 0.1667, 0.2209], ["C", 0.1667, 0.6667, 0.2348], ["C", 0.3333, 0.0, 0.2348], ["C", 0.1667, 0.1667, 0.2348], ["C", 0.3333, 0.5, 0.2348], ["C", 0.5, 0.8333, 0.2348], ["C", 0.5, 0.3333, 0.2348], ["C", 0.6667, 0.6667, 0.2348], ["C", 0.8333, 0.0, 0.2348], ["C", 0.6667, 0.1667, 0.2348], ["C", 0.8333, 0.5, 0.2348], ["C", 0.0, 0.8333, 0.2348], ["C", 0.0, 0.3333, 0.2348], ["H", 0.1667, 0.6667, 0.2583], ["H", 0.3333, 0.0, 0.2583], ["H", 0.1667, 0.1667, 0.2583], ["H", 0.3333, 0.5, 0.2583], ["H", 0.5, 0.8333, 0.2583], ["H", 0.5, 0.3333, 0.2583], ["H", 0.6667, 0.6667, 0.2583], ["H", 0.8333, 0.0, 0.2583], ["H", 0.6667, 0.1667, 0.2583], ["H", 0.8333, 0.5, 0.2583], ["H", 0.0, 0.8333, 0.2583], ["H", 0.0, 0.3333, 0.2583], ["Zr", 0.5115, 0.277, 0.672], ["O", 0.827, 0.6695, 0.6366], ["O", 0.7141, 0.1969, 0.8325], ["O", 0.3355, 0.1761, 0.6383], ["O", 0.9893, 0.3192, 0.8628], ["P", 0.1367, 0.736, 0.7237], ["Zr", 0.5143, 0.0599, 0.8451], ["O", 0.1952, 0.8724, 0.9663], ["O", 0.088, 0.18, 0.8387], ["O", 0.4813, 0.9569, 0.8076], ["N", 0.9874, 0.1544, 0.9054], ["O", 0.5857, 0.5287, 0.8387], ["Zr", 0.5687, 0.8122, 0.8926], ["O", 0.0535, 0.9269, 0.8191], ["O", 0.5228, 0.6734, 0.7142], ["O", 0.5718, 0.756, 0.8491], ["Zr", 0.9673, 0.9394, 0.7207], ["N", 0.5438, 0.4749, 0.6927], ["O", 0.3211, 0.0133, 0.9202], ["O", 0.3936, 0.6686, 0.7762], ["O", 0.1267, 0.0876, 0.7444], ["O", 0.6154, 0.1762, 0.6855], ["O", 0.6487, 0.3364, 0.6369], ["O", 0.1945, 0.7248, 0.9228], ["O", 0.4884, 0.622, 0.9094], ["Zr", 0.6573, 0.6602, 0.6645], ["O", 0.0223, 0.7744, 0.7321], ["O", 0.6612, 0.7288, 0.8009], ["O", 0.3568, 0.2982, 0.9113], ["O", 0.2888, 0.8548, 0.7325], ["O", 0.967, 0.0951, 0.6923], ["P", 0.3319, 0.0093, 0.9531], ["Zr", 0.2384, 0.4516, 0.7755], ["Zr", 0.1537, 0.1542, 0.668], ["O", 0.2955, 0.482, 0.6901], ["Zr", 0.4766, 0.3831, 0.8764], ["O", 0.1094, 0.595, 0.7395], ["Zr", 0.6597, 0.6133, 0.9324], ["O", 0.8653, 0.484, 0.8294], ["O", 0.6816, 0.5662, 0.7573], ["P", 0.1951, 0.9316, 0.8114], ["N", 0.824, 0.1618, 0.6392], ["P", 0.6891, 0.4303, 0.7505], ["O", 0.7922, 0.1541, 0.7323], ["O", 0.1741, 0.3211, 0.9652], ["P", 0.8855, 0.1845, 0.8844], ["O", 0.8214, 0.6626, 0.9625], ["O", 0.2967, 0.0553, 0.7905], ["P", 0.6495, 0.6907, 0.8329], ["P", 0.7471, 0.0334, 0.7562], ["P", 0.1324, 0.3353, 0.8469], ["N", 0.479, 0.0169, 0.9631], ["Zr", 0.8693, 0.3275, 0.808], ["O", 0.7908, 0.2414, 0.897], ["Zr", 0.0171, 0.7909, 0.6632], ["O", 0.7749, 0.448, 0.7219], ["O", 0.481, 0.2191, 0.8593], ["N", 0.793, 0.9133, 0.7481], ["O", 0.0317, 0.6848, 0.8754], ["O", 0.0361, 0.5336, 0.9622], ["P", 0.1744, 0.6016, 0.942], ["O", 0.3201, 0.2164, 0.6943], ["Zr", 0.8331, 0.5778, 0.8628], ["O", 0.8053, 0.0454, 0.8651], ["Zr", 0.1916, 0.3124, 0.9232], ["O", 0.1705, 0.8293, 0.6347], ["Zr", 0.9252, 0.3889, 0.7339], ["O", 0.3072, 0.6542, 0.9632], ["O", 0.5137, 0.505, 0.636], ["O", 0.6516, 0.981, 0.9197], ["O", 0.0219, 0.3612, 0.7693], ["O", 0.9716, 0.3669, 0.6923], ["Zr", 0.3732, 0.8476, 0.7747], ["O", 0.0073, 0.5096, 0.6365], ["N", 0.8199, 0.1529, 0.9621], ["O", 0.3227, 0.142, 0.9658], ["O", 0.9989, 0.0044, 0.9646], ["N", 0.3586, 0.43, 0.7408], ["O", 0.7663, 0.8178, 0.9075], ["O", 0.177, 0.7933, 0.7965], ["O", 0.6719, 0.3262, 0.9633], ["O", 0.0188, 0.9835, 0.6374], ["Zr", 0.7979, 0.1603, 0.6797], ["O", 0.1215, 0.6941, 0.69], ["Zr", 0.2157, 0.8594, 0.8866], ["O", 0.5093, 0.5026, 0.9637], ["O", 0.8071, 0.7578, 0.8468], ["Zr", 0.3198, 0.219, 0.758], ["O", 0.434, 0.8979, 0.877], ["O", 0.1577, 0.3329, 0.6392], ["O", 0.2626, 0.4016, 0.8669], ["O", 0.8392, 0.77, 0.6889], ["O", 0.6783, 0.8201, 0.9642], ["P", 0.4259, 0.501, 0.7092], ["Zr", 0.6046, 0.7181, 0.757], ["O", 0.5408, 0.2932, 0.7504], ["O", 0.7872, 0.3976, 0.772], ["O", 0.794, 0.1091, 0.7855], ["Zr", 0.8385, 0.9831, 0.9389], ["O", 0.2725, 0.9478, 0.8416], ["O", 0.6543, 0.8148, 0.6387], ["O", 0.1196, 0.9628, 0.6872], ["O", 0.2833, 0.3126, 0.7918], ["N", 0.6779, 0.4967, 0.8962], ["O", 0.1639, 0.486, 0.921], ["Zr", 0.9728, 0.9779, 0.8572], ["O", 0.1333, 0.4254, 0.8207], ["Zr", 0.1543, 0.5098, 0.6638], ["Zr", 0.6769, 0.1717, 0.9383], ["O", 0.5776, 0.9292, 0.7543], ["O", 0.0969, 0.9616, 0.8837], ["O", 0.3114, 0.6493, 0.6374]]}, "definitions": "The barrier for holes is the channel's valence edge less the insulator's, and that for electrons is the insulator's conduction edge less the channel's. By our own rule, the glass's valence edge passes over one filled level for every 20 anions, which in oxides usually puts it 0.2 to 0.7 eV under the highest, and with nitrogen can put it further. Its conduction edge passes over up to as many empty levels that are spread over fewer than ten atoms.", "run_times": ["r²SCAN and HSE06 on the channel's crystal (8 atoms): 8 s on 16 vCPUs (Intel Xeon).", "melt, quench and vibrations of the glass with PET-MAD, 6 runs (101 atoms): 895 to 1,616 s each on 4 vCPUs (AMD EPYC, Intel Xeon).", "r²SCAN relaxation of the glass in the DFT code, 6 runs (101 atoms): 253 to 1,035 s each on 16 vCPUs (Intel Xeon).", "levels of the glass in the DFT code, once with HSE06 and twice with dielectric-dependent PBE0, 6 runs (101 atoms): 325 to 473 s each on 16 vCPUs (Intel Xeon).", "melt and quench of the insulator on the channel with PET-MAD, 10 runs (280 atoms): 1,413 to 1,715 s each on 16 vCPUs (AMD EPYC).", "r²SCAN relaxation of the stack in the DFT code, 10 runs (376 atoms): 266 to 658 s each on 16 vCPUs (Intel Xeon)."]}